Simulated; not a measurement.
{"series": "Scattering at CoAl(110), with one point defect in a cell", "what_changes": "the defect", "about": "These values are gathered from the members' own records, and the series may have further members that aren't given here. A pair of members is compared in the methods that have both. The methods disagree on it if two put it in opposite orders, each by more than any stated margin, and it's otherwise too close to tell if one is within that margin. Signs are counted likewise. A percentage is null where the mean size is within the margin. Agreement between methods doesn't show that they're right.", "quantities": [{"quantity": "drift_lost", "methods_and_checks": ["Plane-wave PAW DFT in the DFT code gave the probabilities with which the face reflects each Bloch state at the Fermi level of a half-infinite crystal into each other one. Boltzmann's equation then gave what that costs a current along the face, with the crystal's own band velocities and one mean free path for all states. Nothing is fitted. Structures were relaxed in r²SCAN (with rVV10 under a sheet), in cells about 1 nm wide, but for steps and ordered layers. A learned potential first relaxed any defects and roughness, and annealed or melted any cover that was laid at random, which may have ordered. All methods share those structures. Faces and their endings were chosen by their geometry, and not by their energies. drift_lost is 0 for a face that keeps every electron's velocity along it, and 1 for a diffuse one, and it passes 1 where electrons are turned back. One minus it is the specularity that gives a thick film the same resistivity under Fuchs' boundary condition on this crystal's own Fermi surface. That isn't the one that the free-electron formula would fit, nor the share that keeps its wavevector. The added resistivity times the thickness is for one such face on a film that is much thicker than the mean free path, and doesn't depend on that path. Both are means over the current's directions in the face, unless one is named. A point defect's cross-section is the rise in drift_lost over the flat bare face's, times the area for each defect. The atoms are frozen. Left out are roughness on scales beyond the cell, any conduction by surface states or by a covering layer itself, collisions while an electron lingers at the face, and a thin film's own quantised bands. This method missed its lab check. The main method differed from 14 measured rises in resistivity of thin single-crystal films, of 6 elemental metals, by a factor of 1.8 on average (all too low), with a guessed roughness or cover and the other face diffuse. In the one magnet it was over fourfold too low. It differed from 12 measured effects of covering or roughening a face by a factor of 2.0 on average, and on differences between one metal's covers did hardly better than predicting none. Nearly all of those measurements are from one laboratory. No compound has a firm check. Earlier calculations of scattering at faces missed too. For adsorbates in eight small cells, a cutoff of 570 eV, a thicker slab and a denser self-consistent mesh each moved drift_lost by at most 1.5%, four times the summed k-points by at most 3% (but one bare face's by 7%), and a deeper and finer relaxation by at most 6%. Cells 1.5 times as wide moved it by at most 3% for four rough faces and by +13% for an oxidised one, and raised four lone adsorbates' cross-sections by 0 to 23%. A smearing of 0.2 eV can itself change a face's reflections. Quantum wave packets, in tight-binding models fitted to DFT, were run on wide unrelaxed films 4 to 10 nm thick, with a lifetime of 15 fs. Their rise over the bulk's resistivity was the following multiple of this model's for the same finite film: 1.07 to 1.4 for rough Cu(111) and Cu(100), 1.4 to 1.6 for rough Rh(111), 1.6 to 2.4 for rough Mo(100), 0.8 to 0.9 for flat Cu(111), 1.2 to 1.3 for flat Rh(111), and 1.6 to 1.9 for flat Mo(100). On flat Cu(100) they gave a rise of 2 to 4%, where this model gives under 0.5%."], "members": [{"member": "flat and bare"}, {"member": "one adsorbed Al in the cell"}, {"member": "one adsorbed C in the cell"}, {"member": "one adsorbed Cl in the cell"}, {"member": "one adsorbed Co in the cell"}, {"member": "one adsorbed F in the cell"}, {"member": "one adsorbed H in the cell"}, {"member": "one adsorbed N in the cell"}, {"member": "one adsorbed O in the cell"}, {"member": "one adsorbed Ru in the cell"}, {"member": "one adsorbed S in the cell"}, {"member": "one adsorbed Si in the cell"}, {"member": "one adsorbed Ta in the cell"}, {"member": "one adsorbed Ti in the cell"}, {"member": "one of its outermost Al atoms missing from the cell"}, {"member": "one of its outermost Co atoms missing from the cell"}]}]}